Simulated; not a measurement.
{"film": "amorphous InGaZnO₄", "defect": "an oxygen vacancy", "method": "Plane-wave PAW DFT in VASP 6.6.1, with the potentials In_d, Ga_d_GW, Zn, O and H, at 450 eV, in a periodic amorphous cell of about 72 metal atoms, made self-consistent at the one k-point (¼, ¼, ¼). Each run begins with a rough one in PBEsol, which in a charged cell gives a BRMIX warning, as it starts from neutral atoms. Every run is a single point at a structure that r²SCAN relaxed in our DFT code, in a cell that a learned potential had quenched. A defect's structure is a minimum from a search about one site. It needn't be the lowest there, nor its charge the stable one. The cell has one defect for about 100 O, and a uniform background cancels any charge. Its O are matched to the perfect film's by the least movement, which also names any vacant site, and a distance from the defect is from the nearest of that site and its H. The O K edge is the absorption of X-rays by one O's 1s electron, in the dipole approximation, as the mean of three polarisations. The cell is made self-consistent, without spin, with a whole 1s electron or half of one taken from that O and from the cell, in the meta-GGA r²SCAN or LAK. With that density held, the empty levels are found at four special k-points. A line's energy is its level, plus the cost in total energy of the whole hole in the same functional, plus one constant for each method, which puts crystalline ZnO's highest peak at 537.6 eV, the median of seven published spectra, which span 1.1 eV. Lines are Gaussians, 1 eV wide at half height, and there are no vibrations or excitations of a second electron. Everything is for 528 to 548 eV. The edge is where the cross-section first reaches 0.25 Mb, the mean energy is weighted by it, and a peak is a maximum that stands out by 3% of the highest. An initial-state shift is the depth of r²SCAN's 1s level with no hole, less the mean in the perfect cell. For that, the levels of the half of the atoms that lie furthest from the defect are aligned with the perfect cell's. The O is the hydroxyl's, or at a vacancy the one within 4 Å whose level the vacancy changes most, up or down. It's compared with the O at the same site of the perfect film. A film's spectrum would be the mean over all its O. The initial-state shifts aren't corrected for the charged defect's periodic images or background. In, Ga and Zn count as bonded to O within 2.65, 2.35 and 2.5 Å, and to H within 2.45, 2.2 and 2.25, and H to O within 1.3.", "film's_making": "The film is modelled by 8 cubic, periodic and stoichiometric cells of 168 atoms, with no surface and no hydrogen of their own. A learned potential cooled each from a melt, at 10 K/ps from 1,900 to 700 K, at no pressure. r²SCAN relaxed the cells to zero pressure, though a cube keeps a shear stress of about 1 GPa, and aged them: it put a vacancy (neutral, and +2) or a proton at each O, or a hydride beside each metal atom, relaxed, undid that and relaxed again, and kept any form that was over 0.04 eV lower with no O–O or metal–metal bond. A wider search can still find lower ones. A sputtered or ALD film isn't made so, and its structure may differ.", "known_errors": "At three sites in r²SCAN with a whole hole, a 3×3×3 mesh in place of the four k-points changed the cross-section by 1% on average, and moved the edge and peaks by at most 0.1 eV, though a faint peak can come or go. No larger cell was tried, and no second code has repeated a spectrum.", "lab_check": "Six measured peaks of crystalline β-Ga₂O₃, In₂O₃ and Mg(OH)₂ were compared with our nearest ones. On the scale that we had fixed beforehand, from the highest peaks of ZnO and MgO, r²SCAN's with a whole hole were 1.0 eV off on average, or 30% of the peaks' spacing, which misses our bar of 15%. That matched different peaks of MgO, so after seeing the spectra we set the scale here on ZnO alone. On it the miss is 0.5 eV (15%) with a whole hole in either functional, which is no fresh test. Half a hole does as well on the oxides, but gives no separate first peak in the hydroxide. The heights weren't checked, and we found no measured spectrum of a film like these or of a defect.", "series": "O K edges: oxygen vacancies in amorphous InGaZnO₄", "cell": {"name": "cell 6, site 92, from a still later search", "atoms_with_no_defect": "In24 Ga24 Zn24 O96", "side_Å": 12.75, "film's_density_g/cm³": 5.84}, "charge": "+2", "metals_about_the_vacant_site_in_the_perfect_film": "In2Ga2", "atoms_within_4_Å_of_the_defect_or_described_below,_by_their_numbers_in_this_cell,_xyz_in_Å": "the vacant site: 0.00 0.00 0.00; O 127: 1.36 -0.13 -1.33; In 14: 1.70 1.32 0.13; Ga 29: -0.08 -0.86 -2.12; Ga 39: -1.46 1.73 -0.68; O 156: -1.44 0.40 -2.02; O 118: -2.02 -1.20 1.01; In 16: -0.43 -2.40 1.08; O 124: -1.90 1.51 1.12; O 93: 0.18 2.64 -0.71; O 113: -0.42 -2.43 -1.29; O 102: 1.58 -2.73 0.41; O 146: -0.46 0.22 3.18; Ga 37: -2.21 0.00 2.43; O 119: 3.32 -0.10 0.45; O 91: 1.76 2.26 1.96; In 3: 2.93 -1.61 -1.04", "O": "atom 118", "is": "the most changed O within 4 Å", "neighbours_(and_how_many_O_each_metal_has)": "Ga at 1.87 Å (5 O), In at 1.99 Å (5 O), In at 2.17 Å (6 O)", "from_the_defect_Å": 2.56, "in_the_perfect_film": "Ga at 1.86 Å (5 O), In at 2.02 Å (6 O), In at 2.11 Å (6 O)", "moved_from_there_Å": 0.32, "initial-state_shift_in_r²SCAN_eV": -0.28, "of_which_the_change_from_the_perfect_film_eV": 0.51, "absorption_in_the_perfect_film": {"cross-section_in_Mb_at_every_0.5_eV_from_528_eV": {"r²SCAN, whole hole": "0.00 0.00 0.00 0.00 0.01 0.04 0.09 0.20 0.35 0.53 0.60 0.56 0.58 0.60 0.60 0.62 0.66 0.82 0.96 0.92 0.89 0.91 0.91 0.87 0.84 0.74 0.60 0.48 0.37 0.28 0.24 0.24 0.24 0.26 0.31 0.35 0.36 0.34 0.31 0.32 0.35", "r²SCAN, half a hole": "0.00 0.00 0.00 0.01 0.03 0.06 0.12 0.21 0.35 0.51 0.60 0.61 0.60 0.55 0.56 0.57 0.64 0.80 0.88 0.88 1.00 1.13 1.19 1.18 1.10 0.99 0.89 0.71 0.50 0.37 0.32 0.31 0.31 0.35 0.39 0.41 0.40 0.36 0.36 0.38 0.38", "LAK, whole hole": "0.00 0.00 0.00 0.00 0.01 0.05 0.11 0.21 0.35 0.50 0.56 0.53 0.58 0.61 0.60 0.63 0.67 0.81 0.94 0.90 0.85 0.86 0.85 0.82 0.80 0.72 0.59 0.49 0.38 0.29 0.24 0.23 0.24 0.26 0.30 0.35 0.36 0.33 0.31 0.32 0.34"}, "peaks_in_eV_(and_Mb)": {"r²SCAN, whole hole": "532.9 (0.60), 537.1 (0.97), 538.7 (0.91), 545.9 (0.37)", "r²SCAN, half a hole": "533.7 (0.61), 539.2 (1.20), 545.5 (0.41)", "LAK, whole hole": "537.1 (0.94), 545.9 (0.36)"}, "edge_eV": {"r²SCAN, whole hole": 531.69, "r²SCAN, half a hole": 531.67, "LAK, whole hole": 531.65}, "mean_energy_eV": {"r²SCAN, whole hole": 538.65, "r²SCAN, half a hole": 538.98, "LAK, whole hole": 538.65}}, "absorption_with_the_defect": {"cross-section_in_Mb_at_every_0.5_eV_from_528_eV": {"r²SCAN, whole hole": "0.00 0.00 0.00 0.00 0.03 0.14 0.28 0.37 0.41 0.51 0.54 0.52 0.58 0.65 0.61 0.58 0.59 0.66 0.85 0.99 0.96 0.82 0.69 0.63 0.67 0.72 0.66 0.57 0.49 0.42 0.37 0.33 0.32 0.31 0.31 0.30 0.30 0.30 0.31 0.32 0.33", "r²SCAN, half a hole": "0.00 0.00 0.00 0.01 0.05 0.13 0.26 0.37 0.50 0.60 0.60 0.57 0.63 0.65 0.60 0.59 0.56 0.62 0.79 0.95 1.09 1.10 0.94 0.86 0.90 0.88 0.83 0.76 0.65 0.55 0.48 0.44 0.41 0.39 0.38 0.37 0.35 0.35 0.36 0.37 0.36", "LAK, whole hole": "0.00 0.00 0.00 0.01 0.06 0.19 0.31 0.36 0.39 0.48 0.49 0.50 0.57 0.64 0.60 0.56 0.59 0.66 0.82 0.96 0.93 0.78 0.66 0.61 0.65 0.71 0.65 0.56 0.48 0.41 0.37 0.33 0.31 0.30 0.30 0.29 0.29 0.30 0.30 0.31 0.33"}, "peaks_in_eV_(and_Mb)": {"r²SCAN, whole hole": "534.5 (0.65), 537.6 (1.00), 540.4 (0.72)", "r²SCAN, half a hole": "532.7 (0.61), 534.3 (0.65), 538.2 (1.13), 540.1 (0.90)", "LAK, whole hole": "534.5 (0.64), 537.6 (0.97), 540.5 (0.71)"}, "edge_eV": {"r²SCAN, whole hole": 530.88, "r²SCAN, half a hole": 530.96, "LAK, whole hole": 530.73}, "mean_energy_eV": {"r²SCAN, whole hole": 538.56, "r²SCAN, half a hole": 538.83, "LAK, whole hole": 538.53}}, "change_from_the_perfect_film_eV": {"edge": {"r²SCAN, whole hole": -0.81, "r²SCAN, half a hole": -0.71, "LAK, whole hole": -0.92}, "mean energy": {"r²SCAN, whole hole": -0.09, "r²SCAN, half a hole": -0.15, "LAK, whole hole": -0.11}}, "run_times": ["r²SCAN ground state, with core levels and field gradients, in VASP, 2 runs (167 to 168 atoms): 497 to 641 s each on 16 vCPUs (Intel Xeon).", "r²SCAN single point with a core hole, and its absorption at that density, in VASP, 2 runs (167 to 168 atoms): 1,701 to 2,440 s each on 16 vCPUs (AMD EPYC).", "r²SCAN single point with half a core hole, and its absorption at that density, in VASP, 2 runs (167 to 168 atoms): 1,395 to 1,857 s each on 16 vCPUs (AMD EPYC, Intel Xeon).", "LAK single point with a core hole, and its absorption at that density, in VASP, 2 runs (167 to 168 atoms): 2,305 to 2,388 s each on 16 vCPUs (AMD EPYC).", "LAK ground state, with core levels and field gradients, in VASP, 2 runs (167 to 168 atoms): 734 to 847 s each on 16 vCPUs (AMD EPYC, Intel Xeon)."]}